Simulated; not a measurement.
{"formula": "NaBePO4", "space_group": "P2_1/c", "property": "the electronic and static permittivities, Born charges and optical vibrations at Γ", "method": {"name": "the dielectric response, starting from the crystal as relaxed in r²SCAN+D3", "program": "our DFT code", "run_in": "r²SCAN+D3", "as_run": ["Our DFT code calculated the response to a field and the vibrations at Γ by perturbation theory in r²SCAN+D3, for the relaxed crystal."], "by_quantity": ["birefringence: r²SCAN+D3, of the electrons alone, at long wavelengths; in size", "refractive index: r²SCAN+D3, of the electrons alone, at long wavelengths"], "in_general": "Perturbation theory gives the electronic permittivity and, except in most magnets, the Born charges. Where it can't take the ground state's functional, another stands in. Harmonic vibrations give the ions' part. Against measurements, r²SCAN's electronic permittivity was typically 5% off (HSE06's 2%), at worst 31% high or 66% low, and the top frequency 3%. Across 120 crystals, r²SCAN's static permittivity was typically 4% off below 20, and 21% above. Our DFT code gives the electrons' response and force constants. A repeat uses VASP. Our own scripts take slopes where runs give only forces or Berry phases, impose symmetry and sum rules, find the modes, and apply Gonze and Lee's formulas."}, "notes": ["Our DFT code calculated the response to a field and the vibrations at Γ by perturbation theory in r²SCAN+D3, for the relaxed crystal."], "values": {"electronic_permittivity": 2.45, "static_permittivity": 6.2, "refractive_index": 1.564, "birefringence": 0.01, "lowest_optical_vibration_at_Γ_in_cm⁻¹": 69, "highest_vibration_at_Γ_without_the_longitudinal_shift_in_cm⁻¹": 1180, "highest_vibration_at_Γ_with_the_longitudinal_shift_in_cm⁻¹": 1194}, "structure": {"cell": {"a": 8.074, "b": 7.733, "c": 16.235, "beta": 119.78}, "sites": [["Na", "4e", 0.0031, 0.0044, 0.2496], ["Na", "4e", 0.2974, 0.0358, 0.0683], ["Na", "4e", 0.3561, 0.0325, 0.5891], ["Be", "4e", 0.0188, 0.1672, 0.4198], ["Be", "4e", 0.3187, 0.1664, 0.2402], ["Be", "4e", 0.3425, 0.6665, 0.4089], ["P", "4e", 0.0268, 0.711, 0.9187], ["P", "4e", 0.3161, 0.7161, 0.7364], ["P", "4e", 0.3405, 0.2134, 0.9083], ["O", "4e", 0.0717, 0.248, 0.5228], ["O", "4e", 0.1071, 0.5267, 0.937], ["O", "4e", 0.1182, 0.2306, 0.6873], ["O", "4e", 0.1261, 0.2233, 0.8751], ["O", "4e", 0.1931, 0.6621, 0.448], ["O", "4e", 0.2093, 0.6593, 0.1525], ["O", "4e", 0.2459, 0.735, 0.8084], ["O", "4e", 0.2725, 0.5304, 0.6981], ["O", "4e", 0.387, 0.0302, 0.8897], ["O", "4e", 0.3926, 0.1584, 0.3526], ["O", "4e", 0.4546, 0.245, 0.5152], ["O", "4e", 0.4684, 0.2491, 0.2125]], "relaxed_in": "r²SCAN+D3", "starting_structure": "a measured one from the Crystallography Open Database"}, "notes_on_the_results": {"notes": ["Electronic permittivity ε∞, with the ions held: 2.43 along b, and from 2.45 to 2.46 in the plane of a and c, with a mean of 2.45. Well below the gap and above the vibrations, the mean gives a refractive index of 1.564, and the birefringence is 0.010.", "Born charges in e, as means over directions, with their range over an element's sites: Na +1.10 to +1.14, Be +1.96 to +2.00, P +3.41 to +3.45, O −1.66 to −1.61.", "Static permittivity, with the ions free and the cell held: 6.10 along b, and from 6.07 to 6.38 in the plane of a and c, with a mean of 6.18. Of the 3.74 that the ions add to the mean, 0.25 comes from the vibration at 181 cm⁻¹ (kinetic energy 47% Na and 44% O). The lowest vibration that adds 0.1 or more is at 125 cm⁻¹ (51% O, 31% Na and 13% P), and adds 0.17. The polar vibrations' mean frequency, weighted by what each adds and taken over inverse squares, is 205 cm⁻¹. That leaves out those under 101 cm⁻¹, which together add only 0.09.", "Optical vibrations at Γ, without the longitudinal shift, run from 69 to 1180 cm⁻¹, and number 249. The lowest one's kinetic energy is 68% O and 18% P, and the highest one's 60% O and 38% P. With the field that a long polar wave brings, the highest frequency in any direction is 1194 cm⁻¹."]}, "run_times": {"this_calculation": ["Our DFT code, r²SCAN+D3 DFPT Γ-point phonons, permittivity and Born charges with their ground state (84 atoms, 12 k-points, further k-points of its own for the field's response): 5.8 min on 16 vCPUs (AMD EPYC)."]}}